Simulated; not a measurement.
{"formula": "HgCd4Te5", "space_group": "R3m", "property": "Bader charges", "method": {"name": "r²SCAN+rVV10, with Bader's analysis of the density", "program": "our DFT code", "known_error": "In our tests on over 100 crystals, our DFT code's and VASP's mean charges of an element differed by 0.01 e in the median, and by about 0.3 e at most, in perchlorates, where our DFT code's match a calculation with all the electrons."}, "notes": ["Sites are numbered by element in the order of the structure's list, and are given only where an element's atoms differ by 0.05 e or more.", "A Bader charge is not an oxidation state: in a salt it's usually smaller, and in an alloy it also counts how the atoms share the space.", "Our own script averages the atoms' charges, and gives any maximum of the density on a bond between two like atoms of a non-metal or metalloid to those atoms.", "The values leave out spin–orbit coupling.", "The remaining notes are on the crystal's structure and ground state.", "The ground state's two gaps alone don't show whether spin–orbit coupling has inverted the bands.", "Without spin–orbit coupling, a narrow gap in r²SCAN+rVV10 of a compound of Sb, Te, Hg or Tl can be too wide as well as too narrow.", "With spin–orbit coupling a gap in r²SCAN+rVV10 is usually too narrow, unless the bands are inverted, so it needn't be nearer the real one than the gap without."], "values": {"mean_charges_e": {"Hg": 0.18, "Cd": 0.61, "Te": -0.52}, "charges_of_unlike_sites_e": {"Te1": -0.5, "Te2": -0.6, "Te3": -0.61, "Te4": -0.28, "Te5": -0.61}, "mean_basin_volumes_Å3": {"Hg": 29.9, "Cd": 24.6, "Te": 43.6}}, "structure": {"cell": {"a": 4.61, "c": 56.436}, "sites": [["Hg", "3a", 0, 0, 0], ["Cd", "3a", 0, 0, 0.2], ["Cd", "3a", 0, 0, 0.3999], ["Cd", "3a", 0, 0, 0.5999], ["Cd", "3a", 0, 0, 0.8], ["Te", "3a", 0, 0, 0.0501], ["Te", "3a", 0, 0, 0.25], ["Te", "3a", 0, 0, 0.45], ["Te", "3a", 0, 0, 0.6499], ["Te", "3a", 0, 0, 0.85]], "relaxed_in": "r²SCAN+rVV10", "starting_structure": "a calculated one from the Alexandria database"}, "ground_state": {"method": "r²SCAN+rVV10", "program": "our DFT code", "energy_above_hull_meV_per_atom": 2, "magnetic_order": "none"}, "run_times": {"this_property": ["Our DFT code, r²SCAN+rVV10 single point with Bader charges (10 atoms, 128 k-points): 32 s on 4 vCPUs (Intel Xeon)."]}}